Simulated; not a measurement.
{"formula": "RuPdAl2", "space_group": "P4/mmm", "property": "surface energy and work function", "of": {"face": "(1 0 0)", "terminations": ["2 Al, with RuPd at 1.52 Å beneath it as cut", "RuPd, with 2 Al at 1.52 Å beneath it as cut"]}, "method": {"name": "r²SCAN on a slab", "program": "dft", "known_error": "In our r²SCAN tests, work functions were 0.2 eV too low on average and up to 0.7 (37 faces of 16 crystals), and five elements' mean surface energies within 21% of measurement; compounds' are untested."}, "notes": ["The surface stress is rough: in our test on one face of a metal, it went from 0.8 to 1.9 N/m with the mesh and the thickness.", "The slab's two sides differ, so its energy and stress are their means, and any pair of numbers is in the order of the terminations.", "The slab is bare and stoichiometric. A learned potential (PET-OMat) chose its cut and starting positions, from which r²SCAN relaxed it, with its middle held. A reconstruction may have been missed, and no other thickness was tried."], "values": {"mean_surface_energy_J_per_m2": 2.76, "work_function_eV": [3.86, 4.29], "mean_tensile_surface_stress_averaged_over_directions_N_per_m": 1.7, "outer_atoms_move_out_from_slab_middle_A": [{"Al": -0.1}, {"Ru": -0.08, "Pd": -0.17}]}, "structure": {"cell": {"a": 3.036, "c": 5.927}, "sites": [["Ru", "1a", 0, 0, 0], ["Pd", "1b", 0, 0, 0.5], ["Al", "2h", 0.5, 0.5, 0.2329]], "relaxed_in": "r²SCAN", "starting_structure": "a calculated one from the Alexandria database", "slab": {"atoms": 20, "thickness_A": 15.2, "surface_cell": {"a": 3.04, "b": 5.93, "gamma": 90.0}}}, "ground_state": {"method": "r²SCAN", "program": "dft", "energy_above_hull_meV_per_atom": 0, "magnetic_order": "none"}, "notes_on_the_results": {"notes": ["The cut breaks 22.2 Pd–Al (2.67 Å), 22.2 Ru–Al (2.55 Å), 11.1 Al–Al (3.04 Å), 5.6 Pd–Pd (3.04 Å) and 5.6 Ru–Ru (3.04 Å) bonds per nm², for the two new faces together.", "Another cut of this face gives 2.54 J/m².", "Another cut of this face gives 2.62 J/m²."]}, "run_times": {"this_property": ["The learned potential PET-OMat, first guess at the structure, which DFT may not use (4 atoms): 10 s on 4 vCPUs (AMD EPYC).", "The learned potential PET-OMat, screening and relaxations of candidate slabs, 3 runs (at most 112 atoms): from 21 s (1 face) to 1.7 min (14 faces) on 16 vCPUs, summing to 2.5 min.", "r²SCAN relaxation in a fixed cell, 6 runs (cell with vacuum): from 13 s (12 atoms, 144 k-points, 4 steps) to 33 s (40 atoms, 42 k-points, 5 steps) on 16 vCPUs, summing to 2.3 min.", "r²SCAN single point, 4 runs: from 9 s (4 atoms, 3,564 k-points) to 24 s (12 atoms, 324 k-points, cell with vacuum) on 4 vCPUs (AMD EPYC), summing to 71 s.", "r²SCAN single point, 7 runs: from 9 s (8 atoms, 1,980 k-points) to 39 s (24 atoms, 162 k-points, cell with vacuum) on 16 vCPUs, summing to 2.7 min.", "Together these used 2.1 vCPU-hours.", "These runs were for 6 cuts of its faces together."]}}